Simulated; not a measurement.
{"formula": "Ca2FePt4Ge3", "space_group": "P-4m2", "property": "orbital make-up of the electronic states", "method": {"name": "r²SCAN, with Löwdin's projections of the states", "program": "our DFT code", "known_error": "In our tests on 61 crystals, our DFT code and VASP agreed within 0.05 eV on a centre and 1 point on a share nine times in ten, but another choice of orbitals often changes a share by 10 to 60% of itself, and typically moves a centre by 0.1 eV, or by 0.3 for an early metal's d and 0.7 for a metal's p."}, "notes": ["Our DFT code projects the states on free atoms' orbitals, made orthogonal by Löwdin's method, and our own script averages over energy, so counts and shares are approximate.", "A shell's centre is the mean energy of the middle 80% of its filled states, over all its element's atoms, and its marks are the means around their 10% and 90% points. Its count includes its share of the bonds, so a formally empty shell has one too.", "Energies are from the Fermi level, and states are counted down to −12 eV, or −17 for Ge 4s and Ge 4p. A shell may have gaps between its marks, so its centre is a mean and needn't be a level. Weight in a distant band can pull a mark far out, and the centre too.", "Densities of states are of both spins, and are converged to about 5%, except beside narrow peaks and in dips. Those at the Fermi level are averaged over about 0.1 eV, so beside a steep edge they take in its tail.", "The rest of the states lies in shells that aren't named, such as most elements' outer s, or in no orbital, as between the atoms. Most metals' empty p shells aren't projected on, so their neighbours' counts and shares take in part of that weight.", "The empty d shell of Ca is projected on for the shares, and not for the counts.", "The d shell of Ca is wide enough to take in part of the neighbours' states, so its weight at the Fermi level can be too high.", "These states are calculated without spin–orbit coupling, which would split Pt 5d.", "The remaining notes are on the crystal's structure and ground state.", "r²SCAN puts the magnetic metals Cr, Fe and Co too low in energy beside many of their compounds, so one that has been made can seem unstable, most of all where that element is among its competing phases.", "r²SCAN can give a metal moments that are too large, or that the real one lacks, and can choose the wrong order."], "caution": "The crystal's structure or ground state is in some doubt; see the notes after the results.", "structure": {"cell": {"a": 4.181, "c": 10.501}, "sites": [["Ca", "2g", 0, 0.5, 0.2469], ["Fe", "1a", 0, 0, 0], ["Pt", "1c", 0.5, 0.5, 0.5], ["Pt", "1d", 0, 0, 0.5], ["Pt", "2g", 0, 0.5, 0.867], ["Ge", "1b", 0.5, 0.5, 0], ["Ge", "2g", 0, 0.5, 0.6368]], "relaxed_in": "r²SCAN", "starting_structure": "a calculated one from the Alexandria database"}, "values": {"filled_shells": {"Fe 3d": {"electrons_per_atom": 6.6, "centre_eV": -3.21, "lower_mark_eV": -5.1, "upper_mark_eV": -0.5}, "Pt 5d": {"electrons_per_atom": 9.1, "centre_eV": -3.97, "lower_mark_eV": -5.7, "upper_mark_eV": -2.1}, "Ge 4s": {"electrons_per_atom": 1.5, "centre_eV": -9.32, "lower_mark_eV": -10.9, "upper_mark_eV": -2.5}, "Ge 4p": {"electrons_per_atom": 3.2, "centre_eV": -3.91, "lower_mark_eV": -6.4, "upper_mark_eV": -0.5}}, "states_at_the_fermi_level_per_eV_per_atom": 0.58, "mean_states_per_eV_per_atom_in_ranges_from_the_fermi_level": {"−1.5 to 0 eV": 0.46, "−0.3 to 0 eV": 0.67, "0 to 0.3 eV": 0.51, "0 to 1.5 eV": 0.5}, "shares_at_the_fermi_level_percent": {"Pt 5d": 31, "Ge 4p": 27, "Fe 3d": 16, "Ca 3d": 12, "Ge 4s": 2, "the rest": 12}, "states_at_the_fermi_level_per_eV_per_atom_of_its_element": {"Ca 3d": 0.34, "Fe 3d": 0.9, "Pt 5d": 0.45, "Ge 4s": 0.041, "Ge 4p": 0.52}}, "ground_state": {"method": "r²SCAN", "program": "our DFT code", "energy_above_hull_meV_per_atom": 32, "magnetic_order": "ferromagnetic", "kind_of_order_is_decided_in_this_method": false}, "notes_on_the_results": {"notes": ["Within 1.5 eV of the Fermi level the density of states, per eV and atom and averaged over about 0.1 eV, is highest (0.73) at −0.20 eV. Within 1.5 eV of the Fermi level it is lowest (0.34) at −1.40 eV.", "The remaining notes are on the crystal's structure and ground state.", "The magnetic order is undecided, since the lowest states are too close to rank with confidence."]}, "run_times": {"this_property": ["Our DFT code, r²SCAN single point with density of states, 2 runs (10 atoms, 324 k-points, 1,792-point k-mesh for the density of states, spin-polarised): 62 to 68 s each on 16 vCPUs (AMD EPYC).", "Of these, the runs added for the analysis of the shells (methods run: r²SCAN) used 17 vCPU-minutes.", "Of these, the runs added for the analysis of the Fermi level (methods run: r²SCAN) used 18 vCPU-minutes.", "A calculation may also rest on runs that weren't added for it."]}}